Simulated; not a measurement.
{"formula": "TaCoRu", "space_group": "P6_3/mmc", "property": "plasma frequency and Fermi velocity", "method": {"name": "r²SCAN", "program": "The DFT code and BoltzTraP2 26.3.1", "known_error": "In our tests on 28 metals, its plasma frequencies missed the measured ones by 13% in the median and were mostly too high, most of all in the magnets Fe and FeSn, at 1.7 and 2.6 times the measured."}, "notes": ["BoltzTraP2 interpolated the bands from 1248 irreducible k-points. The sums over the Fermi surface are at 300 K, without spin–orbit coupling. The plasma frequency is Drude's, unscreened. All electrons are taken to have one mean free path λ, which isn't calculated. Correlations that make electrons heavier are left out.", "These are the figures of the magnetic order that is given, and can change much with that order.", "The remaining notes are on the crystal's structure and ground state.", "r²SCAN puts the magnetic metals Cr, Fe and Co too low in energy beside many of their compounds, so one that has been made can seem unstable, most of all where that element is among its competing phases."], "caution": "The crystal's structure or ground state is in some doubt; see the notes after the results.", "structure": {"cell": {"a": 4.226, "c": 5.279}, "sites": [["Ta", "2c", "1/3", "2/3", 0.25], ["Co", "2d", "1/3", "2/3", 0.75], ["Ru", "2a", 0, 0, 0]], "relaxed_in": "r²SCAN", "starting_structure": "a calculated one from the Alexandria database"}, "values": {"plasma_frequency_eV": 3.94, "rms_fermi_velocity_1e5_m_per_s": 3.64, "resistivity_times_mean_free_path_1e-16_ohm_m2": 13.4, "lowest_plasma_frequency_eV": 3.72, "highest_plasma_frequency_eV": 4.33, "resistivity_times_mean_free_path_along_best_axis_1e-16_ohm_m2": 12.6, "resistivity_times_mean_free_path_along_worst_axis_1e-16_ohm_m2": 13.9}, "ground_state": {"method": "r²SCAN", "program": "dft", "energy_above_hull_meV_per_atom": 55, "magnetic_order": "antiferromagnetic", "kind_of_order_is_decided_in_this_method": false}, "notes_on_the_results": {"notes": ["The plasma frequency is 3.72 eV in the ab plane and 4.33 along c, with a root mean square of 3.94. On their own k-mesh, these sums have 0.61 states per eV and atom at the Fermi level.", "The resistivity times λ is 13.9 × 10⁻¹⁶ Ω m² in the ab plane and 12.6 along c, with a harmonic mean of 13.4.", "The remaining notes are on the crystal's structure and ground state.", "The magnetic order is undecided, since the lowest states are too close to rank with confidence. DFT often gives a metal weak moments that the real one lacks, so this one's may not be real."]}, "run_times": {"this_property": ["r²SCAN single point with band energies (6 atoms, 1,440 k-points, bands at 80 k-points, spin-polarised): 42 s on 4 vCPUs (AMD EPYC).", "r²SCAN single point with band energies, 7 runs (6 atoms, 1,440 k-points, spin-polarised): from 21 s (bands at 520 k-points) to 28 s (bands at 320 k-points) on 16 vCPUs (AMD EPYC), summing to 2.8 min.", "BoltzTraP2, band interpolation and Boltzmann transport, 4 runs (6 atoms): from 9 s (10 bands, 80 irreducible k-points) to 22 s (12 bands, 1,248 irreducible k-points) on 4 vCPUs (AMD EPYC), summing to 53 s.", "Together these used 51 vCPU-minutes."]}}